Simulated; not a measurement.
{"formula": "MnRh2Ir5", "space_group": "I4/mmm", "property": "magnetic moments under pressure", "method": {"name": "r²SCAN, from cells of slightly less and more volume with the shape and atoms relaxed, at 0 K", "program": "dft", "known_error": "In our tests of r²SCAN on three strongly magnetic metals, the net moment's fall with pressure was within 12% of the measured one in two of them, but three times too small in YFe₂, and in 29 crystals whose d ln m/d ln V was 1 or more, another meta-GGA found no magnetic order in half, and typically differed by a factor of two in the rest."}, "notes": ["The values leave out spin–orbit coupling.", "The remaining notes are on the crystal's structure and ground state.", "r²SCAN can give a metal moments that are too large, or that the real one lacks, and can choose the wrong order."], "values": {"log_moment_slope_with_log_volume": 1.77, "hydrostatic_bulk_modulus_GPa": 304}, "structure": {"cell": {"a": 3.814, "c": 15.328}, "sites": [["Mn", "2a", 0, 0, 0], ["Rh", "4e", 0, 0, 0.2495], ["Ir", "2b", 0, 0, 0.5], ["Ir", "8g", 0, 0.5, 0.1245]], "relaxed_in": "r²SCAN", "starting_structure": "a calculated one from the Alexandria database"}, "ground_state": {"method": "r²SCAN", "program": "dft", "energy_above_hull_meV_per_atom": 18, "magnetic_order": "ferromagnetic"}, "notes_on_the_results": {"notes": ["With 2% less and more volume (steps of 0.02 in ln V), and the shape and atoms relaxed, in the same magnetic order, the pressure changes by +6.39 and −5.78 GPa, which is a bulk modulus of 304 GPa. Each 1% of volume changes a by 0.33% and c by 0.34%.", "The integral of the spin density's size, which is 0.65 μB per atom, changes by −3.53% when squeezed and by +3.53% when stretched, so d ln m/d ln V is 1.77. The net moment changes by −0.017 and +0.004 μB per formula unit."]}, "run_times": {"this_property": ["r²SCAN relaxation in a fixed cell, 5 runs (8 atoms, 800 k-points, spin-polarised): from 11 s (1 step) to 22 s (4 steps) on 16 vCPUs (AMD EPYC), summing to 82 s."]}}